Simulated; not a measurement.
{"formula": "MgHg", "space_group": "Pm-3m", "property": "plasma frequency and Fermi velocity", "method": {"name": "r²SCAN", "program": "The DFT code and BoltzTraP2 26.3.1", "known_error": "In our tests on 28 metals, its plasma frequencies missed the measured ones by 13% in the median and were mostly too high, most of all in the magnets Fe and FeSn, at 1.7 and 2.6 times the measured."}, "notes": ["BoltzTraP2 interpolated the bands from 182 irreducible k-points. The sums over the Fermi surface are at 300 K, without spin–orbit coupling. The plasma frequency is Drude's, unscreened. All electrons are taken to have one mean free path λ, which isn't calculated. Correlations that make electrons heavier are left out."], "values": {"plasma_frequency_eV": 9.7, "rms_fermi_velocity_1e5_m_per_s": 15.3, "resistivity_times_mean_free_path_1e-16_ohm_m2": 8.24}, "structure": {"cell": {"a": 3.451}, "sites": [["Mg", "1a", 0, 0, 0], ["Hg", "1b", 0.5, 0.5, 0.5]], "relaxed_in": "r²SCAN", "starting_structure": "a measured one from the Crystallography Open Database"}, "ground_state": {"method": "r²SCAN", "program": "dft", "energy_above_hull_meV_per_atom": 0, "magnetic_order": "none"}, "run_times": {"this_property": ["r²SCAN single point with band energies, 3 runs (2 atoms, 1,024 k-points): from 4 s (bands at 85 k-points) to 5 s (bands at 320 k-points) on 4 vCPUs (AMD EPYC), summing to 13 s.", "BoltzTraP2, band interpolation and Boltzmann transport, 2 runs (2 atoms, 2 bands): 5 s (182 irreducible k-points) and 7 s (85 irreducible k-points) on 4 vCPUs (AMD EPYC).", "Together these used 1.7 vCPU-minutes."]}}